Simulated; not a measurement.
{"step": "TiI* → Ti* + I*", "face": "Al₃Ti(110)", "about": "Part of a network of reactions for the thermal atomic layer deposition of Al3Ti on itself. The slab was cut from the crystal at rev-vdW-DF2's lattice (a = 3.833, c = 8.610 Å), and is 8.1 Å thick, with its lowest 57% of atoms held and Al outermost. In rev-vdW-DF2 it had the lowest surface energy of 23 endings of 9 low-index faces that aren't polar, each in its smallest cell, at chemical potentials midway between those of the film's equilibria with its two neighbouring solids. In rev-vdW-DF2's tests of this slab with Cl, CO and an adatom, a finer k-mesh than the energies' moved an energy of adsorption by up to 0.03 eV (1.9%), a wider cell (where the site was the same) by 0.007 eV (0.5%), and more held layers by 0.07 eV (4.5%), where the percentages are of those energies' mean size.", "method": "Plane-wave PAW DFT in our DFT code. rev-vdW-DF2 made the structures and vibrations, from starts that learned potentials proposed, and r²SCAN+rVV10, optB88-vdW and RPBE are single points on those structures. optB88-vdW is close kin to rev-vdW-DF2, so their agreement shows little, and RPBE has no dispersion, so it binds large fragments too weakly. A star marks what is adsorbed. Each fragment is alone in its cell on a clean face, where a film that grows is crowded and rough. Energies are electronic, with no zero-point energy unless they say so. The slab is Al66Ti18, with its lowest 48 atoms held, in a cell of 1.40 nm² by 25 Å, with a dipole correction. Its k-mesh is 2×2 shifted for structures and 3×3 shifted for energies, which are extrapolated from a Gaussian smearing of 0.2 eV. Each energy had a search for lower electronic states. rev-vdW-DF2's also tested for a magnet, and the other methods have spin only where it found one. Wavenumbers are with the slab held still, so by the reduced mass the stretch of a bond to one of its atoms is too low, by up to about half where that atom is much the lighter. Reactants and products are each at their lowest found, and apart, from runs that aren't among those timed here. Atoms count as bonded within 1.22 times the sum of their covalent radii plus 0.1 Å, and hollows of different stacking aren't told apart.", "search": "The learned potential PET-MAD began 18 scans and 40 guesses with the bonds half made, and refined the lowest, which it also tried at 24 other places. Another learned potential climbed from 32 copies of the lowest tops. DFT tried 4 of the lowest paths, and a lower one may exist. Moves between sites and conformers are taken to be faster than the step. One calculator jumped between all these structures, which is the likely cause of any warning on its trajectory's energy.", "known_errors": ["Against 15 barriers of small molecules on Ru, Rh, Ir and NiAl, derived from measurements (three are those of functionals that match molecular beams, one of them RPBE), the mean absolute error was 0.41 eV (46% of the mean size) in rev-vdW-DF2, 0.50 (55%) in r²SCAN+rVV10, 0.35 (39%) in optB88-vdW and 0.16 (18%) in RPBE. On average rev-vdW-DF2 put the 7 from the gas 0.56 eV (77%) too low, the 5 splittings on the surface 0.29 eV (31%) too low and the 3 recombinations 0.28 eV (22%) too high. In rev-vdW-DF2, 29 differences between them of over 0.2 eV (0.87 on average) were 58% off, and 86% had the right sign. So rev-vdW-DF2 missed our pass mark (0.2 eV and 25%, with differences under 50% off and 85% right in sign). RPBE met it. Trends between faces are barely tested. No measured case had a halogen, a precursor or a large ligand, or was on Mo or a silicide.", "In all 26 whole reactions that were checked against tabulated enthalpies (of metal halides, carbonyls and RuO₄), all four methods put the way from the gaseous precursor to the film too far uphill, by a mean 1.6 to 1.9 eV a molecule (47% to 57% of the mean size). Their spread doesn't show this error, and how it's shared among the steps is unknown.", "A random 162 steps were searched again on PET-MAD alone, about three times as hard and from another seed. In rev-vdW-DF2 its top was over 0.1 eV lower (about 14% of a typical barrier) in 24, and that much higher in 11. Only 10 of the lower ones were converged saddles that lead to the products, and those were at most 0.5 eV lower.", "As a test of the program alone, VASP made r²SCAN+rVV10 single points on the same structures for 1099 steps of smaller fragments without spin. Its barriers differed from our DFT code's by a mean 0.004 eV (0.6% of their mean size), and by at most 0.03."], "outcome": "The top is a saddle that was converged on DFT's forces, with a negative curvature along its mode. DFT relaxations from its two sides gave the structures before and after it. Those could stop at 0.05 eV/Å, so either may be a shelf and no true minimum.", "top_above_the_reactants_eV": {"rev-vdW-DF2": 0.85, "r²SCAN+rVV10": 0.98, "optB88-vdW": 0.83, "RPBE": 0.95, "range": "0.15 eV, 17% of their mean size (0.15 eV without RPBE)"}, "reaction_energy_eV": {"rev-vdW-DF2": 0.76, "r²SCAN+rVV10": 0.86, "optB88-vdW": 0.76, "RPBE": 0.89, "range": "0.13 eV, 16% of their mean size (0.10 eV without RPBE)", "signs": "agree"}, "rates": {"about": "By transition-state theory, at kT/h over the highest in free energy of the top and the two sides, with no tunnelling, diffusion or count of equivalent paths. Where two fragments meet, a constant is per site, and is to be multiplied by both coverages. The adsorbate's atoms vibrate harmonically on a rigid slab, with imaginary modes and those under 50 cm⁻¹ raised to that, which understates the entropy of what is loosely bound.", "°C": [200, 300, 400], "forward": {"rev-vdW-DF2_zero_point_change_to_the_top_eV": -0.01, "rev-vdW-DF2_prefactor_over_the_top_at_300_°C_per_s": "1.9e+12", "log10_rate_constant_per_s": {"rev-vdW-DF2": [3.4, 4.9, 6.0], "r²SCAN+rVV10": [2.0, 3.8, 5.1], "optB88-vdW": [3.5, 5.1, 6.1], "RPBE": [2.2, 4.0, 5.2], "range": [1.5, 1.3, 1.0], "range_without_RPBE": [1.5, 1.3, 1.0]}}, "backward": {"rev-vdW-DF2_zero_point_change_to_the_top_eV": 0.0, "rev-vdW-DF2_prefactor_over_the_top_at_300_°C_per_s": "1.4e+12", "log10_rate_constant_per_s": {"rev-vdW-DF2": [11.2, 11.4, 11.5], "r²SCAN+rVV10": [10.9, 11.1, 11.3], "optB88-vdW": [11.5, 11.6, 11.7], "RPBE": [11.5, 11.6, 11.7], "range": [0.6, 0.5, 0.4], "range_without_RPBE": [0.6, 0.5, 0.4]}}}, "in_rev-vdW-DF2": {"apart": {"TiI*": "Ti to 5 Al", "Ti*": "Ti to 4 Al and 1 Ti", "I*": "I to 2 Al"}, "along_the_path": {"before": {"eV_against_the_top_on_the_structures_mesh": -0.81, "parting_Ti1–I2_Å": 2.7, "bonded": "Ti to 4 Al and 1 Ti; I to 1 Al"}, "top": {"eV_against_the_top_on_the_structures_mesh": 0.0, "parting_Ti1–I2_Å": 4.96, "bonded": "Ti to 4 Al and 1 Ti; I to 1 Al"}, "after": {"eV_against_the_top_on_the_structures_mesh": -0.14, "parting_Ti1–I2_Å": 5.99, "bonded": "Ti to 4 Al and 1 Ti; I to 2 Al"}}, "at_the_top": {"bonds_to_the_slab_Å": {"Ti1–Ti(s)": [2.41], "Ti1–Al(s)": [2.77, 2.77, 2.79, 2.8], "I2–Al(s)": [2.62]}, "bader_charge_e": -0.15, "bader_charges_e": {"Ti1": 0.56, "I2": -0.71}, "work_function_eV": {"clean": 4.3, "with_it": 4.53}, "d_band_centre_of_the_bonded_atoms_when_clean_eV": 1.23, "moment_of_the_cell_μB": 1.34, "largest_move_of_a_slab_atom_Å": 0.18, "wavenumbers_cm-1": "17i 19 106 115 174 186", "structure_Å": "Ti1 0.00 0.00 1.02; I2 -4.19 1.98 2.78; Ti(s) 0.04 -0.01 -1.40; Al(s) -1.33 -2.24 0.06; Al(s) 1.41 2.21 0.06; Al(s) 1.40 -2.23 0.06; Al(s) -1.30 2.24 0.01; Al(s) -4.02 2.15 0.18"}}, "run_times": ["a search for a fragment's poses with the learned potential PET-MAD (86 atoms): 117 s on 16 vCPUs (AMD EPYC).", "a search for a step's saddles with the learned potential PET-MAD (86 atoms): 709 s on 16 vCPUs (AMD EPYC).", "rev-vdW-DF2 search for a saddle and its ends in our DFT code, with the learned potential PET-MAD choosing the steps, 2 runs (86 atoms): 444 to 957 s each on 16 vCPUs (AMD EPYC).", "rev-vdW-DF2 relaxation of a slab in our DFT code (84 atoms): 22 s on 16 vCPUs (AMD EPYC).", "rev-vdW-DF2 single point on a slab in our DFT code, with a search for lower electronic states, 3 runs (84 to 86 atoms): 16 to 472 s each on 16 vCPUs (AMD EPYC, Intel Xeon).", "r²SCAN+rVV10 single point on a slab in our DFT code, with a search for lower electronic states, 2 runs (84 to 86 atoms): 87 to 885 s each on 16 vCPUs (AMD EPYC).", "optB88-vdW single point on a slab in our DFT code, with a search for lower electronic states, 2 runs (84 to 86 atoms): 23 to 128 s each on 16 vCPUs (AMD EPYC).", "RPBE single point on a slab in our DFT code, with a search for lower electronic states, 2 runs (84 to 86 atoms): 21 to 245 s each on 16 vCPUs (AMD EPYC, Intel Xeon).", "searches for saddles and their ends with a learned potential, and not DFT (86 atoms): 17 s on one shared H100.", "rev-vdW-DF2 force constants of an adsorbate by finite differences in our DFT code (86 atoms): 351 s on 16 vCPUs (Intel Xeon)."]}